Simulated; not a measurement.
{"formula": "Cs3Ca2PaSe6", "space_group": "C2/m", "property": "refractive index and optical absorption", "method": {"name": "r²SCAN+rVV10 by independent particles, moved to HSE06's gap, without excitons, local fields, phonons or spin–orbit coupling", "program": "dft", "known_error": "In our tests on 54 crystals with direct gaps over 1.2 eV, it missed the refractive index measured below the gap by 3% on average, while Abbe numbers were about a quarter too high, and absorption near the edge was often only half the measured."}, "notes": ["If p, d or f levels of Pa form a band edge, spin–orbit coupling mixes them, which can brighten a weak or forbidden transition, though not one that parity forbids, and can shrink the spread between polarisations. r²SCAN+rVV10 misplaces the f levels of Pa, so the transitions from or to them are unreliable.", "The onsets share the error of HSE06's gap. In our three tests on gaps that end in an empty f level, HSE06 without spin–orbit coupling lay 0 to 1.1 eV above the measured optical gap.", "Coordinates of k are in the reciprocal axes of the conventional cell.", "The remaining notes are on the crystal's structure and ground state.", "Few compounds of Pa have been made, so a missing competing phase is likelier than usual.", "The gap in r²SCAN+rVV10 is typically 20 to 30% too narrow, by our tests.", "With spin–orbit coupling a gap in r²SCAN+rVV10 is usually too narrow, so it needn't be nearer the real one than the gap without."], "caution": "Some of these results are doubtful; see the notes after them.", "structure": {"cell": {"a": 7.415, "b": 12.826, "c": 8.637, "beta": 106.48}, "sites": [["Cs", "2a", 0, 0, 0], ["Cs", "4g", 0, 0.3254, 0], ["Ca", "4h", 0, 0.166, 0.5], ["Pa", "2d", 0, 0.5, 0.5], ["Se", "4i", 0.2503, 0, 0.6903], ["Se", "8j", 0.2191, 0.3429, 0.6864]], "relaxed_in": "r²SCAN+rVV10", "starting_structure": "a calculated one from the Alexandria database"}, "values": {"refractive_index_at_long_wavelengths": 2.18, "electronic_permittivity": 4.76, "refractive_index_at_589_nm": 2.3, "refractive_index_at_589_nm_by_polarisation": {"perpendicular to the ab plane": 2.27, "along a": 2.32, "along b": 2.32}, "birefringence_at_long_wavelengths": 0.033, "birefringence_at_589_nm": 0.051, "abbe_number": 12, "onset_of_direct_absorption_at_1_per_μm_eV": 3.1, "onset_above_band_gap_eV": 0.07, "onset_of_direct_absorption_at_10_per_μm_eV": 3.36, "direct_absorption_at_589_nm_per_μm": 0, "efficiency_of_an_ideal_solar_cell_0.5_μm_thick_by_direct_absorption_percent": 3.2}, "ground_state": {"method": "r²SCAN+rVV10", "program": "dft", "energy_above_hull_meV_per_atom": 0, "magnetic_order": "none"}, "notes_on_the_results": {"notes": ["Every transition is moved up by 0.99 eV, which makes the least direct gap 3.03 eV, as in HSE06. That is also its band gap.", "The transition across r²SCAN+rVV10's least direct gap, at the zone-boundary point k = (0, 1, 0.5), is weak: its Kane energy 2|p|²/m is 0.03 eV, as a mean over polarisations. The first transition at that point whose mean Kane energy is 1 eV or more lies 1.80 eV higher.", "Some polarisation reaches 1 per μm at 3.06 eV, and at 3.33 eV all of them do, a spread of 0.26 eV. The first polarisation lies along b and the last along c, 90° apart. In between, the strongest absorption falls back to 0.78 per μm, at 3.20 eV.", "Up to 10 eV, the mean ε₂, smoothed by 0.1 eV, has peaks of 4.2 at 3.8 eV, 6.0 at 5.4 eV and 7.1 at 8.1 eV.", "Sunlight (AM1.5G) offers 1.7 mA/cm² above the band gap of 3.03 eV, of which a film 500 nm thick on a mirror, with no reflection at its front, absorbs 1.3. With only the radiative loss of a perfect absorber with that gap, a film's efficiency would be 3.2%.", "Spin–orbit coupling, which is left out, narrows the least direct gap by 0.14 eV, and may move the onsets by as much."]}, "run_times": {"this_property": ["HSE06 single point with band energies (12 atoms, 3×3×3 k-mesh, bands at 7 k-points): 5.0 min on 16 vCPUs (Intel Xeon).", "r²SCAN+rVV10 single point with independent-particle optics (12 atoms, 48 k-points, 168 bands, k·p interpolation between the k-points): 2.4 min on 4 vCPUs (Intel Xeon).", "r²SCAN+rVV10 single point with independent-particle optics (12 atoms, 48 k-points, 1 k-point for the optics, 46 empty bands): 64 s on 4 vCPUs (Intel Xeon).", "Together these used 94 vCPU-minutes."]}}